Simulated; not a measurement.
{"formula": "Na3LaNd2Te6", "space_group": "C2/m", "property": "refractive index and optical absorption", "method": {"name": "r²SCAN+rVV10 by independent particles, moved to HSE06's gap, without excitons, local fields, phonons or spin–orbit coupling", "program": "our DFT code", "known_error": "We have no test with 4f electrons held in the core, and in our tests on 54 other crystals with direct gaps over 1.2 eV, it missed the refractive index measured below the gap by 3% on average."}, "notes": ["The onsets share the error of HSE06's gap. In our tests on six semiconductors with 4f electrons in the core, HSE06's gap was narrower than the measured one, mostly an edge of absorption, by 0.35 eV on average and by up to 0.6.", "Coordinates of k are in the reciprocal axes of the conventional cell.", "The remaining notes are on the crystal's structure and ground state.", "Nd is calculated as trivalent, with its 4f electrons held in the core, so their moment and levels are left out. Its PAW file is pslibrary's, regenerated with an added f projector that was set by agreement with VASP.", "The gap in r²SCAN+rVV10 is typically 20 to 30% too narrow, by our tests.", "With spin–orbit coupling a gap in r²SCAN+rVV10 is usually too narrow, so it needn't be nearer the real one than the gap without.", "The ground state's values with spin–orbit coupling are our DFT code's without it, plus the changes that VASP finds in r²SCAN, since our DFT code can't add it with our PAW files that hold 4f electrons in the core."], "caution": "Some of these results are doubtful; see the notes after them.", "values": {"refractive_index_at_long_wavelengths": 2.62, "electronic_permittivity": 6.89, "refractive_index_at_589_nm": 3.0, "refractive_index_at_589_nm_by_polarisation": {"perpendicular to the ab plane": 2.82, "along b": 3.09, "along a": 3.09}, "birefringence_at_long_wavelengths": 0.157, "birefringence_at_589_nm": 0.275, "abbe_number": null, "onset_of_direct_absorption_at_1_per_μm_eV": 2.69, "onset_above_band_gap_eV": 0.86, "onset_of_direct_absorption_at_10_per_μm_eV": 2.75, "direct_absorption_at_589_nm_per_μm": 0, "efficiency_of_an_ideal_solar_cell_0.5_μm_thick_by_direct_absorption_percent": 6.0}, "structure": {"cell": {"a": 7.878, "b": 13.65, "c": 7.872, "beta": 109.48}, "sites": [["Na", "2a", 0, 0, 0], ["Na", "4g", 0, 0.3344, 0], ["La", "2d", 0, 0.5, 0.5], ["Nd", "4h", 0, 0.1668, 0.5], ["Te", "4i", 0.244, 0, 0.7443], ["Te", "8j", 0.25, 0.3313, 0.7441]], "relaxed_in": "r²SCAN+rVV10", "starting_structure": "a calculated one from the Alexandria database"}, "ground_state": {"method": "r²SCAN+rVV10", "program": "our DFT code", "energy_above_hull_meV_per_atom": 0, "magnetic_order_without_4f_moments": "none"}, "notes_on_the_results": {"notes": ["Every transition is moved up by 0.35 eV, which makes the least direct gap 2.30 eV, as in HSE06. The band gap in HSE06 is 1.83 eV, and without phonons nothing is absorbed between the two.", "The transition across r²SCAN+rVV10's least direct gap, at a point near k = (0, 0.79, 0), is forbidden or nearly so: its Kane energy 2|p|²/m is under 0.01 eV. The first transition at that point whose mean Kane energy is 1 eV or more lies 0.49 eV higher.", "Direct absorption that is under 1 per μm, but can still matter in a thick piece, begins at the least direct gap of 2.30 eV.", "The polarisations' onsets lie close together: their spread, from where one reaches 1 per μm to where all do, is 0.01 eV.", "Up to 9 eV, the mean ε₂, smoothed by 0.1 eV, has peaks of 14 at 3.1 eV and 11 at 5.4 eV.", "The mean index rises by 0.5482 from 656 to 486 nm, for an Abbe number of 3.7, which doesn't count, since the crystal absorbs at or near those wavelengths.", "Sunlight (AM1.5G) offers 18.7 mA/cm² above the band gap of 1.83 eV, of which a film 500 nm thick on a mirror, with no reflection at its front, absorbs 4.4 by direct transitions. With only the radiative loss of a perfect absorber with that gap, a film's efficiency would be 6.0%. With so indirect a gap a real film also absorbs with a phonon's help, as silicon does, and could be far more efficient.", "If p, d or f levels of Te form a band edge, spin–orbit coupling mixes them, which can brighten a weak or forbidden transition, though not one that parity forbids. The 4f electrons of Nd are held in the core, so every transition from or to them is missing, and the real crystal can absorb light below these onsets. r²SCAN+rVV10 misplaces the f levels of La, so the transitions from or to them are unreliable.", "Spin–orbit coupling, which is left out, narrows the least direct gap by an estimated 0.12 eV, and may move the onsets by as much.", "The remaining notes are on the crystal's structure and ground state.", "The ground state's band edges weren't searched for again with spin–orbit coupling, so its gap with that may be too wide."]}, "run_times": {"this_property": ["Our DFT code, HSE06 single point with band energies (12 atoms, 3×3×3 k-mesh, bands at 7 k-points): 4.8 min on 16 vCPUs (Intel Xeon).", "Our DFT code, r²SCAN+rVV10 single point with independent-particle optics (12 atoms, 36 k-points, 169 bands, k·p interpolation between the k-points): 80 s on 4 vCPUs (AMD EPYC).", "Our DFT code, r²SCAN+rVV10 single point with independent-particle optics (12 atoms, 36 k-points, 1 k-point for the optics, 46 empty bands): 28 s on 4 vCPUs (AMD EPYC).", "Together these used 83 vCPU-minutes."]}}